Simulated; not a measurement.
{"formula": "Ni8PdS8", "space_group": "Fm-3m", "property": "Bader charges", "method": {"name": "r²SCAN, with Bader's analysis of the density", "program": "our DFT code", "known_error": "In our tests on over 100 crystals, our DFT code's and VASP's mean charges of an element differed by 0.01 e in the median, and by about 0.3 e at most, in perchlorates, where our DFT code's match a calculation with all the electrons."}, "notes": ["Sites are numbered by element in the order of the structure's list, and are given only where an element's atoms differ by 0.05 e or more.", "A Bader charge is not an oxidation state: in a salt it's usually smaller, and in an alloy it also counts how the atoms share the space.", "Our own script averages the atoms' charges, and gives any maximum of the density on a bond between two like atoms of a non-metal or metalloid to those atoms.", "Electrons between the atoms, as in an electride, count as an atom's unless the density has a maximum there."], "structure": {"cell": {"a": 10.12}, "sites": [["Ni", "32f", 0.3719, 0.3719, 0.3719], ["Pd", "4a", 0, 0, 0], ["S", "8c", 0.25, 0.25, 0.25], ["S", "24e", 0.2515, 0, 0]], "relaxed_in": "r²SCAN", "starting_structure": "a calculated one from the Open Quantum Materials Database"}, "values": {"mean_charges_e": {"Ni": 0.52, "Pd": 0.41, "S": -0.57}, "charges_of_unlike_sites_e": {"S1": -0.61, "S2": -0.56}, "mean_basin_volumes_Å3": {"Ni": 11.2, "Pd": 16.8, "S": 19.1}}, "ground_state": {"method": "r²SCAN", "program": "our DFT code", "energy_above_hull_meV_per_atom": 23, "magnetic_order": "none"}, "run_times": {"this_property": ["Our DFT code, r²SCAN single point with Bader charges (17 atoms, 7×7×7 k-mesh): 28 s on 4 vCPUs (AMD EPYC)."]}}